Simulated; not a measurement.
{"formula": "NaAmBO3", "space_group": "C2/m", "property": "magnetic ground state among collinear orders", "method": {"name": "r²SCAN", "program": "dft", "known_error": "On compounds of Ce, Yb and the actinides in our tests, it told rightly whether a magnet has a net moment or is an antiferromagnet in 29 of 41, and gave moments to 30 of 43 that have no magnetic order."}, "notes": ["The moments are spins alone, and a site's is that within a sphere whose radius is about 0.4 of its atom's shortest bond.", "The values with spin–orbit coupling rest on a further run, with no atom moved and the spins started along c. All the others leave it out.", "The polarisation is averaged over about 0.1 eV.", "Nearly all the compounds of Am from which the hull is built are copies of like elements' compounds, so a missing competing phase is likelier than usual.", "A partly filled 5f shell has several states in r²SCAN, and a calculation can end in one that is up to 0.1 eV per atom above the lowest, with another gap and another ranking of the magnetic orders. In our tests against measurement, r²SCAN bound trivalent americium too weakly, by about 0.8 eV for each Am atom, and tetravalent by 0.4. So it can make americium divalent where it really isn't.", "The moments on americium are the spins alone, without the orbital moment. In trivalent americium, the usual kind, the orbital moment cancels the spin, so americium may really have no moment.", "r²SCAN can give a metal moments that are too large, or that the real one lacks, and can choose the wrong order."], "caution": "Some of these results are doubtful; see the notes after them.", "values": {"magnetic_order": "ferromagnetic", "kind_of_order_is_decided_in_this_method": false, "net_moment_μB_per_formula_unit": 7.0, "magnetisation_T": 1.11, "site_moments_μB": {"Am": 6.32}, "spin_polarisation_at_fermi_level_percent": 100, "whole_band_gap_of_the_insulating_spin_eV": 4.62, "with_spin_orbit": {"sizes_of_spin_moments_μB": {"Am": 6.12}, "net_spin_moment_μB_per_formula_unit": 6.86}, "without_it_on_the_same_k_points": {"sizes_of_spin_moments_μB": {"Am": 6.32}, "net_spin_moment_μB_per_formula_unit": 7.0}, "list_of_orders": [{"order": "parallel spins", "energy_meV_per_magnetic_atom": 0}, {"order": "spins opposed in all of the Am–Am pairs at 4.22 Å, none at 4.43 Å, all at 4.85 Å, none at 5.34 Å and none at 5.42 Å", "energy_meV_per_magnetic_atom": 0.5}, {"order": "spins opposed in half of the Am–Am pairs at 4.22 Å, half at 4.43 Å, none at 4.85 Å, half at 5.34 Å and all at 5.42 Å", "energy_meV_per_magnetic_atom": 3.0}, {"order": "spins opposed in all of the Am–Am pairs at 4.22 Å, all at 4.43 Å, none at 4.85 Å, all at 5.34 Å and none at 5.42 Å", "energy_meV_per_magnetic_atom": 3.0}]}, "structure": {"cell": {"a": 9.208, "b": 5.416, "c": 6.023, "beta": 101.94}, "sites": [["Na", "2a", 0, 0, 0], ["Na", "2c", 0, 0, 0.5], ["Am", "4i", 0.3335, 0, 0.2641], ["B", "4i", 0.3334, 0, 0.7493], ["O", "4i", 0.2082, 0, 0.843], ["O", "8j", 0.1047, 0.2811, 0.3037]], "relaxed_in": "r²SCAN", "starting_structure": "a guess, made by putting other elements into another crystal's structure, with its cell estimated from like compounds, by learned potentials and a fit to DFT's volumes"}, "ground_state": {"method": "r²SCAN", "program": "dft", "energy_above_hull_meV_per_atom": 34}, "notes_on_the_results": {"notes": ["By their coarse meshes of k-points, the list's energies can be several meV off.", "The magnetic order is undecided, since the lowest states are too close to rank with confidence. One of them has opposed spins and no net moment, and the values are for another. The pairs that O bridges at over 140° are Am–O–Am at 5.34 Å (166°) and 5.42 Å (152°).", "This is the lowest state found from 13 collinear starts. The list's distances and energies, per Am, are from rougher runs with fewer k-points, on the structure relaxed from parallel spins. With the two compared states relaxed and with the full k-points, the best other state lies 0.6 meV per Am higher. The list leaves out further states, from +4.3 up.", "It is a half-metal, with its gap in the minority spin. r²SCAN puts the filled 5f levels of americium too high and the empty ones too low, which can close a gap, and then makes its magnetic order and spin polarisation unreliable. Such salts are usually insulators, so the real crystal may well have a gap.", "Spin–orbit coupling takes the ground state's density of states at the Fermi level from 0.06 to 0.23 per eV per atom."]}}